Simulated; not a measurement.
{"series": "HfO2 with 2 X on cation sites and 1 Mo on cation sites, in a cell of 32 formula units, stress-free", "what_changes": "the element X", "about": "These values are gathered from the members' own records, and the series may have further members that aren't given here. A pair of members is compared in the methods that have both. The methods disagree on it if two put it in opposite orders, each by more than any stated margin, and it's otherwise too close to tell if one is within that margin. Signs are counted likewise. A percentage is null where the mean size is within the margin. Agreement between methods doesn't show that they're right.", "quantities": [{"quantity": "the monoclinic (P2₁/c) phase's energy over the polar phase's, in meV per formula unit", "methods_and_checks": ["DFT, from structures that the learned potential PET-MAD proposed. Each semilocal functional has its own relaxations, and any other method is a single point on those of r²SCAN+rVV10. The nearest checks against measurements follow, for r²SCAN+rVV10. The tetragonal phase's energy over the monoclinic's at 0 K, against the heats of that change in hot HfO2 and ZrO2: 28% too high on 2 values (mark 30%); the change is 98% off. This missed our marks. Whether the dopants with which one lab found a high remanent polarisation (Y, La, Sr, Ba, Nd, Sm and Er) favour polar over monoclinic HfO2, at 6.25%, more than those with a low one (Al, Ga, In, Mg, Co and Ni): 42 of 42 pairs go the right way. This met our marks. The order within either group wasn't tested. Which way HfO2's phases move with more Y, Sr, Ba, Mg or Ce, against experiment: 5 of 6 go the right way. This met our marks. The wrong one is Mg's."], "members": [{"member": "Al", "r²SCAN+rVV10": -40.3, "r²SCAN": -56.2, "PBEsol": -55.6, "LDA": -45.6, "HSE06": -64.9}, {"member": "Sc", "r²SCAN+rVV10": -43.0, "r²SCAN": -59.7, "PBEsol": -59.5, "LDA": -48.8, "HSE06": -66.8}, {"member": "Y", "r²SCAN+rVV10": -35.3, "r²SCAN": -51.9, "PBEsol": -52.0, "LDA": -40.9, "HSE06": -59.6}, {"member": "La", "r²SCAN+rVV10": -21.7, "r²SCAN": -38.4, "PBEsol": -38.5, "LDA": -26.6, "HSE06": -46.2}], "agreement": {"margin": 2.0, "all methods": {"on_each_member's_sign": {"agree": 4, "disagree": 0}, "on_each_pair's_order": {"agree": 5, "disagree": 0, "too_close_to_tell": 1}}, "r²SCAN against r²SCAN+rVV10": {"on_each_member's_sign": {"agree": 4, "disagree": 0}, "on_each_pair's_order": {"agree": 6, "disagree": 0}, "mean_difference": -16.5, "mean_absolute_difference_as_percent_of_the_mean_size": 47.0, "mean_absolute_difference_in_changes_between_members_as_percent_of_their_mean_size": 3.6}, "PBEsol against r²SCAN+rVV10": {"on_each_member's_sign": {"agree": 4, "disagree": 0}, "on_each_pair's_order": {"agree": 6, "disagree": 0}, "mean_difference": -16.3, "mean_absolute_difference_as_percent_of_the_mean_size": 46.5, "mean_absolute_difference_in_changes_between_members_as_percent_of_their_mean_size": 6.8}, "LDA against r²SCAN+rVV10": {"on_each_member's_sign": {"agree": 4, "disagree": 0}, "on_each_pair's_order": {"agree": 6, "disagree": 0}, "mean_difference": -5.4, "mean_absolute_difference_as_percent_of_the_mean_size": 15.4, "mean_absolute_difference_in_changes_between_members_as_percent_of_their_mean_size": 4.4}, "HSE06 against r²SCAN+rVV10": {"on_each_member's_sign": {"agree": 4, "disagree": 0}, "on_each_pair's_order": {"agree": 5, "disagree": 0, "too_close_to_tell": 1}, "mean_difference": -24.3, "mean_absolute_difference_as_percent_of_the_mean_size": 69.3, "mean_absolute_difference_in_changes_between_members_as_percent_of_their_mean_size": 3.8}}}, {"quantity": "the tetragonal (P4₂/nmc) phase's energy over the polar phase's, in meV per formula unit", "methods_and_checks": ["DFT, from structures that the learned potential PET-MAD proposed. Each semilocal functional has its own relaxations, and any other method is a single point on those of r²SCAN+rVV10. The nearest checks against measurements follow, for r²SCAN+rVV10. The tetragonal phase's energy over the monoclinic's at 0 K, against the heats of that change in hot HfO2 and ZrO2: 28% too high on 2 values (mark 30%); the change is 98% off. This missed our marks. Whether the dopants with which one lab found a high remanent polarisation (Y, La, Sr, Ba, Nd, Sm and Er) favour polar over monoclinic HfO2, at 6.25%, more than those with a low one (Al, Ga, In, Mg, Co and Ni): 42 of 42 pairs go the right way. This met our marks. The order within either group wasn't tested. Which way HfO2's phases move with more Y, Sr, Ba, Mg or Ce, against experiment: 5 of 6 go the right way. This met our marks. The wrong one is Mg's."], "members": [{"member": "Al", "note": "Its own record lists a doubt. The cell that is listed as tetragonal is so only on average. It has distorted with the cell's own period, and only 41% of the Hf and Zr that could have eight bonds keep them. An undistorted tetragonal phase would lie higher.", "r²SCAN+rVV10": 17.8, "r²SCAN": 11.0, "PBEsol": 17.2, "LDA": 20.1, "HSE06": 4.0}, {"member": "Sc", "note": "Its own record lists a doubt. Of the Hf and Zr that could have eight bonds in the tetragonal cell, fewer keep them in r²SCAN (69%) than in r²SCAN+rVV10 (100%). So that cell has distorted there, and part of the difference between the functionals is one of structure.", "r²SCAN+rVV10": 59.8, "PBEsol": 56.4, "LDA": 52.6, "HSE06": 51.9}, {"member": "Y", "note": "Its own record lists a doubt. Of the Hf and Zr that could have eight bonds in the tetragonal cell, fewer keep them in PBEsol (34%) and LDA (48%) than in r²SCAN+rVV10 (86%). So that cell has distorted there, and part of the difference between the functionals is one of structure.", "r²SCAN+rVV10": 41.7, "r²SCAN": 41.6, "LDA": 29.4, "HSE06": 34.3}, {"member": "La", "note": "Its own record lists a doubt. The cell that is listed as tetragonal is so only on average. It has distorted with the cell's own period, and only 48% of the Hf and Zr that could have eight bonds keep them. An undistorted tetragonal phase would lie higher.", "r²SCAN+rVV10": 29.0, "r²SCAN": 28.7, "PBEsol": 25.4, "LDA": 13.8, "HSE06": 23.2}]}, {"quantity": "the polar phase's gap, in eV", "methods_and_checks": ["DFT, from structures that the learned potential PET-MAD proposed. Each semilocal functional has its own relaxations, and any other method is a single point on those of r²SCAN+rVV10. The gap counts a defect's level. The nearest checks against measurements follow. The HSE06 gap, against a film of Hf0.5Zr0.5O2: 6% too high on 1 value (mark 10%). This met our marks."], "members": [{"member": "Al", "r²SCAN+rVV10": 2.18, "r²SCAN": 2.2, "PBEsol": 1.92, "LDA": 1.92, "HSE06": 3.19}, {"member": "Sc", "r²SCAN+rVV10": 2.13, "r²SCAN": 2.16, "PBEsol": 1.87, "LDA": 1.84, "HSE06": 3.13}, {"member": "Y", "r²SCAN+rVV10": 2.11, "r²SCAN": 2.14, "PBEsol": 1.85, "LDA": 1.83, "HSE06": 3.11}, {"member": "La", "r²SCAN+rVV10": 2.13, "r²SCAN": 2.19, "PBEsol": 1.88, "LDA": 1.85, "HSE06": 3.13}], "agreement": {"margin": 0.03, "all methods": {"on_each_member's_sign": {"agree": 4, "disagree": 0}, "on_each_pair's_order": {"agree": 2, "disagree": 0, "too_close_to_tell": 4}}, "r²SCAN against r²SCAN+rVV10": {"on_each_member's_sign": {"agree": 4, "disagree": 0}, "on_each_pair's_order": {"agree": 2, "disagree": 0, "too_close_to_tell": 4}, "mean_difference": 0.035, "mean_absolute_difference_as_percent_of_the_mean_size": 1.6, "mean_absolute_difference_in_changes_between_members_as_percent_of_their_mean_size": 57.1}, "PBEsol against r²SCAN+rVV10": {"on_each_member's_sign": {"agree": 4, "disagree": 0}, "on_each_pair's_order": {"agree": 3, "disagree": 0, "too_close_to_tell": 3}, "mean_difference": -0.257, "mean_absolute_difference_as_percent_of_the_mean_size": 12.0, "mean_absolute_difference_in_changes_between_members_as_percent_of_their_mean_size": 14.3}, "LDA against r²SCAN+rVV10": {"on_each_member's_sign": {"agree": 4, "disagree": 0}, "on_each_pair's_order": {"agree": 3, "disagree": 0, "too_close_to_tell": 3}, "mean_difference": -0.277, "mean_absolute_difference_as_percent_of_the_mean_size": 13.0, "mean_absolute_difference_in_changes_between_members_as_percent_of_their_mean_size": 42.9}, "HSE06 against r²SCAN+rVV10": {"on_each_member's_sign": {"agree": 4, "disagree": 0}, "on_each_pair's_order": {"agree": 3, "disagree": 0, "too_close_to_tell": 3}, "mean_difference": 1.0, "mean_absolute_difference_as_percent_of_the_mean_size": 46.9, "mean_absolute_difference_in_changes_between_members_as_percent_of_their_mean_size": 14.3}}}, {"quantity": "the barrier to uniform reversal by the tetragonal structure, in meV per formula unit", "methods_and_checks": ["DFT, from structures that the learned potential PET-MAD proposed. Each semilocal functional has its own relaxations, and any other method is a single point on those of r²SCAN+rVV10. A barrier is its top over the starting state, so it leaves out the larger climb from any lower structure on the way. Barriers have no measured values. The nearest checks against measurements follow, for r²SCAN+rVV10. The steepest slope of a uniform reversal's energy against its polarisation, on the route where it's least, against the coercive fields along c of (111) HfO2 films with Ce, Y or Zr: 7.7 times as large on 5 values (mark 50%). This missed our marks. Films switch by nuclei and moving walls."], "members": [{"member": "Al", "r²SCAN+rVV10": 45.8, "r²SCAN": 40.8, "PBEsol": 47.1, "LDA": 48.3, "HSE06": 35.9}, {"member": "Sc", "r²SCAN+rVV10": 68.1, "r²SCAN": 66.9, "PBEsol": 64.1, "LDA": 66.2, "HSE06": 58.6}, {"member": "Y", "note": "Its own record lists a doubt. In PBEsol the band by the tetragonal structure settled on another way than in r²SCAN+rVV10, so its top (65.4 meV per formula unit) isn't counted as this route's barrier. In LDA the band by the tetragonal structure settled on another way than in r²SCAN+rVV10, so its top (63.6 meV per formula unit) isn't counted as this route's barrier.", "r²SCAN+rVV10": 59.5, "r²SCAN": 58.6, "HSE06": 50.2}, {"member": "La", "r²SCAN+rVV10": 49.7, "r²SCAN": 47.7, "PBEsol": 45.5, "LDA": 46.0, "HSE06": 42.2}], "agreement": {"margin": 2.0, "all methods": {"on_each_member's_sign": {"agree": 4, "disagree": 0}, "on_each_pair's_order": {"agree": 5, "disagree": 1}}, "r²SCAN against r²SCAN+rVV10": {"on_each_member's_sign": {"agree": 4, "disagree": 0}, "on_each_pair's_order": {"agree": 6, "disagree": 0}, "mean_difference": -2.27, "mean_absolute_difference_as_percent_of_the_mean_size": 4.1, "mean_absolute_difference_in_changes_between_members_as_percent_of_their_mean_size": 17.1}, "HSE06 against r²SCAN+rVV10": {"on_each_member's_sign": {"agree": 4, "disagree": 0}, "on_each_pair's_order": {"agree": 6, "disagree": 0}, "mean_difference": -9.05, "mean_absolute_difference_as_percent_of_the_mean_size": 16.2, "mean_absolute_difference_in_changes_between_members_as_percent_of_their_mean_size": 9.6}, "PBEsol against r²SCAN+rVV10": {"on_each_member's_sign": {"agree": 3, "disagree": 0}, "on_each_pair's_order": {"agree": 2, "disagree": 0, "too_close_to_tell": 1}, "mean_difference": -2.3, "mean_absolute_difference_as_percent_of_the_mean_size": 5.8, "mean_absolute_difference_in_changes_between_members_as_percent_of_their_mean_size": 24.7}, "LDA against r²SCAN+rVV10": {"on_each_member's_sign": {"agree": 3, "disagree": 0}, "on_each_pair's_order": {"agree": 2, "disagree": 1}, "mean_difference": -1.03, "mean_absolute_difference_as_percent_of_the_mean_size": 5.0, "mean_absolute_difference_in_changes_between_members_as_percent_of_their_mean_size": 27.8}}}, {"quantity": "the barrier to uniform reversal across the cation planes, in meV per formula unit", "methods_and_checks": ["DFT, from structures that the learned potential PET-MAD proposed. Each semilocal functional has its own relaxations, and any other method is a single point on those of r²SCAN+rVV10. A barrier is its top over the starting state, so it leaves out the larger climb from any lower structure on the way. Barriers have no measured values. The nearest checks against measurements follow, for r²SCAN+rVV10. The steepest slope of a uniform reversal's energy against its polarisation, on the route where it's least, against the coercive fields along c of (111) HfO2 films with Ce, Y or Zr: 7.7 times as large on 5 values (mark 50%). This missed our marks. Films switch by nuclei and moving walls."], "members": [{"member": "Al", "r²SCAN+rVV10": 159.7, "r²SCAN": 172.7, "PBEsol": 159.7, "LDA": 155.4, "HSE06": 186.8}, {"member": "Sc", "r²SCAN+rVV10": 161.4, "r²SCAN": 174.9, "PBEsol": 162.8, "LDA": 158.5, "HSE06": 191.8}, {"member": "Y", "r²SCAN+rVV10": 159.5, "r²SCAN": 172.8, "PBEsol": 160.5, "LDA": 157.2, "HSE06": 189.6}, {"member": "La", "r²SCAN+rVV10": 150.6, "r²SCAN": 163.6, "PBEsol": 150.5, "LDA": 147.0, "HSE06": 179.6}], "agreement": {"margin": 2.0, "all methods": {"on_each_member's_sign": {"agree": 4, "disagree": 0}, "on_each_pair's_order": {"agree": 3, "disagree": 0, "too_close_to_tell": 3}}, "r²SCAN against r²SCAN+rVV10": {"on_each_member's_sign": {"agree": 4, "disagree": 0}, "on_each_pair's_order": {"agree": 3, "disagree": 0, "too_close_to_tell": 3}, "mean_difference": 13.2, "mean_absolute_difference_as_percent_of_the_mean_size": 8.4, "mean_absolute_difference_in_changes_between_members_as_percent_of_their_mean_size": 5.5}, "PBEsol against r²SCAN+rVV10": {"on_each_member's_sign": {"agree": 4, "disagree": 0}, "on_each_pair's_order": {"agree": 3, "disagree": 0, "too_close_to_tell": 3}, "mean_difference": 0.575, "mean_absolute_difference_as_percent_of_the_mean_size": 0.4, "mean_absolute_difference_in_changes_between_members_as_percent_of_their_mean_size": 16.9}, "LDA against r²SCAN+rVV10": {"on_each_member's_sign": {"agree": 4, "disagree": 0}, "on_each_pair's_order": {"agree": 3, "disagree": 0, "too_close_to_tell": 3}, "mean_difference": -3.27, "mean_absolute_difference_as_percent_of_the_mean_size": 2.1, "mean_absolute_difference_in_changes_between_members_as_percent_of_their_mean_size": 20.6}, "HSE06 against r²SCAN+rVV10": {"on_each_member's_sign": {"agree": 4, "disagree": 0}, "on_each_pair's_order": {"agree": 3, "disagree": 0, "too_close_to_tell": 3}, "mean_difference": 29.2, "mean_absolute_difference_as_percent_of_the_mean_size": 18.5, "mean_absolute_difference_in_changes_between_members_as_percent_of_their_mean_size": 33.7}}}, {"quantity": "the barrier on the lowest free path found, in meV per formula unit", "methods_and_checks": ["DFT, from structures that the learned potential PET-MAD proposed. Each semilocal functional has its own relaxations, and any other method is a single point on those of r²SCAN+rVV10. A barrier is its top over the starting state, so it leaves out the larger climb from any lower structure on the way. On a free path the rows of atoms needn't reverse in step, so its barrier depends on the cell's size. The main method is r²SCAN+rVV10. The other methods have only the saddle that is highest in the main one. Barriers have no measured values. The nearest checks against measurements follow, for r²SCAN+rVV10. The steepest slope of a uniform reversal's energy against its polarisation, on the route where it's least, against the coercive fields along c of (111) HfO2 films with Ce, Y or Zr: 7.7 times as large on 5 values (mark 50%). This missed our marks. Films switch by nuclei and moving walls."], "members": [{"member": "Al", "note": "Its own record lists a doubt. The free path's top lies at 0.60 eV a cell in PET-MAD and 1.16 in r²SCAN+rVV10, where an atom has moved 0.22 Å from the path. So the search is a poor guide here, and it wasn't tested that this saddle still joins the two states.", "r²SCAN+rVV10": 36.1, "PBEsol": 35.8, "LDA": 39.7}, {"member": "Sc", "r²SCAN+rVV10": 58.0, "PBEsol": 57.4, "LDA": 57.1}, {"member": "Y", "r²SCAN+rVV10": 49.8, "r²SCAN": 46.2, "PBEsol": 46.9, "LDA": 48.8, "HSE06": 38.9}, {"member": "La", "note": "Its own record lists a doubt. On the free path HSE06 has only a point at the r²SCAN+rVV10 top, and is much lower there. Its own top may lie elsewhere on that path and be higher.", "r²SCAN+rVV10": 36.2, "r²SCAN": 32.6, "PBEsol": 33.6, "LDA": 35.5, "HSE06": 25.1}]}, {"quantity": "the polarisation that reverses by the tetragonal structure, in μC/cm²", "methods_and_checks": ["DFT, from structures that the learned potential PET-MAD proposed. Each semilocal functional has its own relaxations, and any other method is a single point on those of r²SCAN+rVV10. The nearest checks against measurements follow, for r²SCAN+rVV10. The polarisation by the tetragonal route, against spontaneous ones inferred from Y-doped HfO2 films: 12% off on 3 values (mark 20%). This met our marks. That polarisation, against √3 times the remanent one of (111) HfO2 films with Ce, Y or Zr: 2.1 times as large on 5 values (mark 20%); the changes are 46% off; 2 of 2 go the right way. This missed our marks. A remanent value counts only the part of a film that is polar and switches."], "members": [{"member": "Al", "r²SCAN+rVV10": 48.4, "r²SCAN": 43.7, "PBEsol": 49.0, "LDA": 52.5}, {"member": "Sc", "r²SCAN+rVV10": 54.0, "r²SCAN": 51.6, "PBEsol": 54.2, "LDA": 57.0}, {"member": "Y", "r²SCAN+rVV10": 53.2, "r²SCAN": 50.8, "PBEsol": 53.4, "LDA": 56.1}, {"member": "La", "r²SCAN+rVV10": 51.5, "r²SCAN": 48.7, "PBEsol": 51.5, "LDA": 54.4}], "agreement": {"margin": 0.3, "all methods": {"on_each_member's_sign": {"agree": 4, "disagree": 0}, "on_each_pair's_order": {"agree": 6, "disagree": 0}}, "r²SCAN against r²SCAN+rVV10": {"on_each_member's_sign": {"agree": 4, "disagree": 0}, "on_each_pair's_order": {"agree": 6, "disagree": 0}, "mean_difference": -3.07, "mean_absolute_difference_as_percent_of_the_mean_size": 5.9, "mean_absolute_difference_in_changes_between_members_as_percent_of_their_mean_size": 39.5}, "PBEsol against r²SCAN+rVV10": {"on_each_member's_sign": {"agree": 4, "disagree": 0}, "on_each_pair's_order": {"agree": 6, "disagree": 0}, "mean_difference": 0.25, "mean_absolute_difference_as_percent_of_the_mean_size": 0.5, "mean_absolute_difference_in_changes_between_members_as_percent_of_their_mean_size": 9.7}, "LDA against r²SCAN+rVV10": {"on_each_member's_sign": {"agree": 4, "disagree": 0}, "on_each_pair's_order": {"agree": 6, "disagree": 0}, "mean_difference": 3.22, "mean_absolute_difference_as_percent_of_the_mean_size": 6.2, "mean_absolute_difference_in_changes_between_members_as_percent_of_their_mean_size": 20.0}}}, {"quantity": "the polarisation that reverses across the cation planes, in μC/cm²", "methods_and_checks": ["DFT, from structures that the learned potential PET-MAD proposed. Each semilocal functional has its own relaxations, and any other method is a single point on those of r²SCAN+rVV10. The nearest checks against measurements follow, for r²SCAN+rVV10. The polarisation by the tetragonal route, against spontaneous ones inferred from Y-doped HfO2 films: 12% off on 3 values (mark 20%). This met our marks. That polarisation, against √3 times the remanent one of (111) HfO2 films with Ce, Y or Zr: 2.1 times as large on 5 values (mark 20%); the changes are 46% off; 2 of 2 go the right way. This missed our marks. A remanent value counts only the part of a film that is polar and switches."], "members": [{"member": "Al", "r²SCAN+rVV10": 76.9, "r²SCAN": 80.7, "PBEsol": 76.3, "LDA": 73.0}, {"member": "Sc", "r²SCAN+rVV10": 68.4, "r²SCAN": 70.1, "LDA": 67.7}, {"member": "Y", "r²SCAN+rVV10": 67.9, "r²SCAN": 69.5, "PBEsol": 67.8, "LDA": 67.3}, {"member": "La", "r²SCAN+rVV10": 68.0, "r²SCAN": 69.8, "PBEsol": 68.2, "LDA": 67.5}]}]}